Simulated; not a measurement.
{"layers_of": "C", "formula": "C", "series": "Only the coverage changes.", "face": "Rh(111)", "about": "Part of a network of reactions for the thermal atomic layer deposition of Rh on itself. The slab was cut from the crystal at rev-vdW-DF2's lattice (a = 3.811 Å), and is 6.6 Å thick, with its lowest 50% of atoms held. In rev-vdW-DF2's tests of this slab with Cl, CO and an adatom, a finer k-mesh than the energies' moved an energy of adsorption by up to 0.01 eV (0.6%), a wider cell (where the site was the same) by 0.04 eV (2.1%), and more held layers by 0.06 eV (3.0%), where the percentages are of those energies' mean size. The clean slab has no moment in rev-vdW-DF2, but r²SCAN+rVV10 has a magnetic state that is 3 meV an atom lower, which isn't used.", "method": "Plane-wave PAW DFT in our DFT code. rev-vdW-DF2 made the structures and vibrations, from starts that learned potentials proposed, and r²SCAN+rVV10, optB88-vdW and RPBE are single points on those structures. optB88-vdW is close kin to rev-vdW-DF2, so their agreement shows little. RPBE has no dispersion, so it binds large fragments too weakly, to the slab and to each other. A star marks what is adsorbed. Energies are electronic, with no zero-point energy unless they say so. PET-MAD ran with D3 dispersion. The slab is Rh64, with its lowest 32 atoms held, in a cell of 1.01 nm² by 22.5 Å, with a dipole correction. Its k-mesh is 2×2 shifted for structures and 3×3 shifted for energies, which are extrapolated from a Gaussian smearing of 0.2 eV. Each energy had a search for lower electronic states. rev-vdW-DF2's also tested for a magnet, and the other methods have spin only where it found one. Each layer is the lowest that was found with every copy whole and touching the slab, and with no atom of the slab over about 1.8 Å from its site. It has to repeat with the cell, so an order that doesn't fit is missed. Copies may not come within bonding distance, of about 1.25 single bonds, except by metal, Si or B atoms, or as bare P. Nothing here tests a layer against breaking up, or against a compound of the film.", "known_errors": ["Against 9 binding energies of H, O and small molecules on Ru, Rh and Ir, derived from measurements, the mean absolute error was 0.33 eV (29% of the mean size) in rev-vdW-DF2, 0.49 (43%) in r²SCAN+rVV10, 0.33 (29%) in optB88-vdW and 0.29 (25%) in RPBE. In rev-vdW-DF2, all of them were too strong. RPBE's error is mostly that of NH₃ and two alkanes, which it binds too weakly or not at all. In rev-vdW-DF2, 7 differences between them of over 0.2 eV (0.61 on average) were 25% off, and 100% had the right sign. So rev-vdW-DF2 missed our pass mark (0.2 eV and 25%, with differences under 50% off and 85% right in sign). Trends between faces are barely tested. No measured case had a halogen, a precursor or a large ligand, or was on Mo or a compound.", "Against the 7 densest layers seen in vacuum on Ru and Rh, the mean absolute error was 0.10 of a layer (17% of the mean size) in rev-vdW-DF2, 0.14 (23%) in r²SCAN+rVV10, 0.10 (17%) in optB88-vdW and 0.08 (14%) in RPBE. Ours end where one more molecule binds by under 30 kT, partly at assumed temperatures, and Cl's and Br's were 56% and 31% too dense in rev-vdW-DF2, though slow sticking may limit the measured ones. Against 2 measured falls of binding with coverage on Ru, the mean absolute error was 0.18 eV (41% of the mean size) in rev-vdW-DF2, 0.15 (34%) in r²SCAN+rVV10, 0.18 (40%) in optB88-vdW and 0.07 (16%) in RPBE. So rev-vdW-DF2 met our pass mark (20% in the layers, and 0.2 eV and 50% in the falls). No measured case was of a large ligand, or on Mo or a compound.", "For 42 random fragments and faces, a search twice as long from another seed differed by 0.010 eV a copy on average over 216 counts (4% of their mean change with coverage), and 0.24 at worst, where no atom of the slab had moved by over 0.8 Å. Where one had, it was 0.037 eV a copy on average over 69 counts (11% of their mean change with coverage), and 0.23 at worst.", "In 54 random cases with no spin in the narrower cells, VASP's r²SCAN+rVV10 gave the changes in a copy's mean energy with coverage within 0.011 eV of this program's on average (2.4% of their mean size), and 0.05 eV at worst."], "search": "At each count the learned potential PET-MAD began 64 to 96 relaxations, of ordered and random arrangements and of changes to the lowest. Another learned potential also ranked the lowest, with short anneals. DFT relaxed up to 4 of each count, and a lower one may exist.", "reaction": "CH4(g) → C* + 2 H2(g)", "how_to_read": "A further copy's energy is the mean for those added since the row before. Structures have z from the clean slab's highest atom. Only the last listed copy vibrates, with everything else still, and it needn't be a typical one.", "clean_face_in_rev-vdW-DF2": {"sides_Å": [[10.78, 0.0], [-5.39, 9.34]], "repeats_of_its_smallest_cell": 16, "work_function_eV": 5.43, "highest_atoms_Å": "Rh -0.01 0.00 -2.17; Rh -1.35 2.34 -2.17; Rh -2.70 4.67 -2.17; Rh -4.05 7.00 -2.17; Rh 2.69 0.00 -2.17; Rh 1.34 2.34 -2.17; Rh -0.01 4.67 -2.17; Rh -1.35 7.01 -2.17; Rh 5.38 0.00 -2.17; Rh 4.04 2.34 -2.17; Rh 2.69 4.67 -2.17; Rh 1.34 7.01 -2.17; Rh 8.08 0.00 -2.17; Rh 6.73 2.34 -2.17; Rh 5.38 4.67 -2.17; Rh 4.04 7.01 -2.17; Rh -0.01 1.56 0.00; Rh -1.35 3.89 0.00; Rh -2.70 6.23 0.00; Rh -4.05 8.56 0.00; Rh 2.69 1.56 0.00; Rh 1.34 3.89 0.00; Rh -0.01 6.23 0.00; Rh -1.36 8.56 0.00; Rh 5.38 1.56 0.00; Rh 4.04 3.89 0.00; Rh 2.69 6.23 0.00; Rh 1.34 8.56 0.00; Rh 8.08 1.56 0.00; Rh 6.73 3.89 0.00; Rh 5.38 6.23 0.00; Rh 4.03 8.56 0.00"}, "layers": [{"copies": 1, "per_nm²": 1.0, "each_further_copy_eV": {"rev-vdW-DF2": 1.39, "r²SCAN+rVV10": 1.4, "optB88-vdW": 1.47, "RPBE": 1.76, "range": "0.37 eV, 25% of their mean size (0.08 eV without RPBE)", "signs": "agree"}, "in_rev-vdW-DF2": {"copies_by_their_bonds": {"C to 3 Rh": 1}, "bonds_to_the_slab_Å": {"C–Rh": "1.89"}, "mean_bader_charge_e": -0.4, "work_function_eV": 5.53, "largest_move_of_a_slab_atom_Å": 0.12, "the_last_copy's_wavenumbers_cm-1": "512 513 548", "structure_Å": "C 8.08 0.00 1.00"}}, {"copies": 4, "per_nm²": 4.0, "each_further_copy_eV": {"rev-vdW-DF2": 1.55, "r²SCAN+rVV10": 1.58, "optB88-vdW": 1.62, "RPBE": 1.9, "range": "0.35 eV, 21% of their mean size (0.07 eV without RPBE)", "signs": "agree"}, "mean_of_all_copies_eV": {"rev-vdW-DF2": 1.51, "r²SCAN+rVV10": 1.53, "optB88-vdW": 1.58, "RPBE": 1.87}, "in_rev-vdW-DF2": {"copies_by_their_bonds": {"C to 3 Rh": 4}, "bonds_to_the_slab_Å": {"C–Rh": "1.88 to 1.89"}, "to_the_nearest_other_copy_Å": "4.67", "mean_bader_charge_e": -0.37, "work_function_eV": 5.79, "largest_move_of_a_slab_atom_Å": 0.11, "the_last_copy's_wavenumbers_cm-1": "490 498 569", "structure_Å": "C 4.03 7.00 1.07; C 9.42 2.34 1.07; C -1.36 7.00 1.07; C 4.03 2.34 1.07"}}, {"copies": 6, "per_nm²": 6.0, "each_further_copy_eV": {"rev-vdW-DF2": 2.07, "r²SCAN+rVV10": 2.16, "optB88-vdW": 2.12, "RPBE": 2.4, "range": "0.33 eV, 15% of their mean size (0.09 eV without RPBE)", "signs": "agree"}, "mean_of_all_copies_eV": {"rev-vdW-DF2": 1.7, "r²SCAN+rVV10": 1.74, "optB88-vdW": 1.76, "RPBE": 2.04}, "in_rev-vdW-DF2": {"copies_by_their_bonds": {"C to 3 Rh": 6}, "bonds_to_the_slab_Å": {"C–Rh": "1.85 to 1.96"}, "to_the_nearest_other_copy_Å": "2.98 to 3.38", "mean_bader_charge_e": -0.34, "work_function_eV": 5.95, "largest_move_of_a_slab_atom_Å": 0.25, "the_last_copy's_wavenumbers_cm-1": "441 524 586", "structure_Å": "C 2.67 9.15 1.14; C 2.55 4.72 1.12; C -1.34 10.26 1.23; C 9.57 2.40 1.13; C -1.37 6.87 1.16; C 5.53 4.73 1.12"}}, {"copies": 8, "per_nm²": 7.9, "each_further_copy_eV": {"rev-vdW-DF2": 2.42, "r²SCAN+rVV10": 2.52, "optB88-vdW": 2.45, "RPBE": 2.7, "range": "0.28 eV, 11% of their mean size (0.10 eV without RPBE)", "signs": "agree"}, "mean_of_all_copies_eV": {"rev-vdW-DF2": 1.88, "r²SCAN+rVV10": 1.93, "optB88-vdW": 1.93, "RPBE": 2.21}, "in_rev-vdW-DF2": {"copies_by_their_bonds": {"C to 3 Rh": 8}, "bonds_to_the_slab_Å": {"C–Rh": "1.83 to 1.95"}, "to_the_nearest_other_copy_Å": "3.29", "mean_bader_charge_e": -0.32, "work_function_eV": 6.06, "largest_move_of_a_slab_atom_Å": 0.25, "the_last_copy's_wavenumbers_cm-1": "402 474 612", "structure_Å": "C 2.77 7.82 1.29; C 2.48 4.54 1.20; C -0.21 9.21 1.20; C 9.22 2.20 1.20; C 1.43 0.82 1.29; C -1.27 5.49 1.29; C 6.53 6.87 1.20; C 5.47 3.15 1.29"}}, {"copies": 9, "per_nm²": 8.9, "each_further_copy_eV": {"rev-vdW-DF2": 3.3, "r²SCAN+rVV10": 3.48, "optB88-vdW": 3.42, "RPBE": 3.78, "range": "0.48 eV, 14% of their mean size (0.18 eV without RPBE)", "signs": "agree"}, "mean_of_all_copies_eV": {"rev-vdW-DF2": 2.04, "r²SCAN+rVV10": 2.11, "optB88-vdW": 2.1, "RPBE": 2.38}, "in_rev-vdW-DF2": {"copies_by_their_bonds": {"C to 3 Rh": 9}, "bonds_to_the_slab_Å": {"C–Rh": "1.81 to 1.98"}, "to_the_nearest_other_copy_Å": "2.74 to 3.28", "mean_bader_charge_e": -0.3, "work_function_eV": 6.06, "largest_move_of_a_slab_atom_Å": 0.24, "the_last_copy's_wavenumbers_cm-1": "511 524 540", "structure_Å": "C 1.49 0.86 1.31; C -0.21 9.15 1.18; C 6.71 7.04 1.26; C 9.45 2.29 1.26; C 2.80 7.84 1.29; C 2.42 4.57 1.18; C 6.67 2.28 1.20; C -1.25 5.50 1.30; C 5.30 4.65 1.20"}}, {"copies": 10, "per_nm²": 9.9, "each_further_copy_eV": {"rev-vdW-DF2": 3.53, "r²SCAN+rVV10": 3.73, "optB88-vdW": 3.6, "RPBE": 3.9, "range": "0.37 eV, 10% of their mean size (0.20 eV without RPBE)", "signs": "agree"}, "mean_of_all_copies_eV": {"rev-vdW-DF2": 2.19, "r²SCAN+rVV10": 2.27, "optB88-vdW": 2.25, "RPBE": 2.54}, "in_rev-vdW-DF2": {"copies_by_their_bonds": {"C to 3 Rh": 10}, "bonds_to_the_slab_Å": {"C–Rh": "1.82 to 1.99"}, "to_the_nearest_other_copy_Å": "2.73 to 2.88", "mean_bader_charge_e": -0.29, "work_function_eV": 6.08, "largest_move_of_a_slab_atom_Å": 0.27, "the_last_copy's_wavenumbers_cm-1": "447 520 538", "structure_Å": "C 5.30 4.70 1.20; C 6.69 2.30 1.18; C -0.19 9.16 1.17; C 1.30 0.73 1.35; C 1.36 5.48 1.32; C -1.32 2.31 1.24; C -4.08 7.04 1.25; C 2.80 7.97 1.29; C -1.43 5.42 1.33; C 2.75 3.08 1.34"}}, {"copies": 12, "per_nm²": 11.9, "each_further_copy_eV": {"rev-vdW-DF2": 3.95, "r²SCAN+rVV10": 4.2, "optB88-vdW": 4.05, "RPBE": 4.4, "range": "0.45 eV, 11% of their mean size (0.25 eV without RPBE)", "signs": "agree"}, "mean_of_all_copies_eV": {"rev-vdW-DF2": 2.48, "r²SCAN+rVV10": 2.59, "optB88-vdW": 2.55, "RPBE": 2.85}, "in_rev-vdW-DF2": {"copies_by_their_bonds": {"C to 3 Rh": 12}, "bonds_to_the_slab_Å": {"C–Rh": "1.87 to 1.99"}, "to_the_nearest_other_copy_Å": "2.59 to 3.00", "mean_bader_charge_e": -0.26, "work_function_eV": 6.09, "largest_move_of_a_slab_atom_Å": 0.48, "the_last_copy's_wavenumbers_cm-1": "485 523 563", "structure_Å": "C 6.73 6.95 1.28; C 2.74 0.03 1.28; C 2.53 3.03 1.36; C 4.03 5.63 1.36; C 8.03 4.71 1.28; C 5.33 0.03 1.28; C 5.56 3.02 1.35; C 0.04 4.70 1.28; C 1.34 6.94 1.28; C 8.10 0.02 1.24; C -1.36 2.31 1.24; C -5.42 9.35 1.24"}}, {"copies": 13, "per_nm²": 12.9, "mean_of_all_copies_eV": {"rev-vdW-DF2": 2.62, "r²SCAN+rVV10": 2.74, "optB88-vdW": 2.67, "RPBE": 2.96}, "in_rev-vdW-DF2": {"copies_by_their_bonds": {"C to 3 Rh": 12, "C to 1 Rh": 1}, "bonds_to_the_slab_Å": {"C–Rh": "1.64 to 2.00"}, "to_the_nearest_other_copy_Å": "2.83 to 3.14", "mean_bader_charge_e": -0.24, "work_function_eV": 6.05, "largest_move_of_a_slab_atom_Å": 0.83, "the_last_copy_is_bonded": "C to 1 Rh", "the_last_copy's_wavenumbers_cm-1": "187 190 982", "structure_Å": "C 1.23 0.85 1.40; C 0.13 4.75 1.25; C 8.08 4.77 1.28; C 8.08 -0.16 1.25; C -2.70 7.66 1.40; C 5.23 7.70 1.33; C 4.14 0.84 1.40; C 2.68 3.29 1.32; C 0.15 7.69 1.33; C 6.65 2.29 1.28; C -1.28 2.29 1.28; C 5.24 4.75 1.26; C 2.69 6.23 2.46"}}, {"copies": 14, "per_nm²": 13.9, "mean_of_all_copies_eV": {"rev-vdW-DF2": 2.83, "r²SCAN+rVV10": 2.97, "optB88-vdW": 2.9, "RPBE": 3.21}, "in_rev-vdW-DF2": {"copies_by_their_bonds": {"C to 3 Rh": 14}, "bonds_to_the_slab_Å": {"C–Rh": "1.86 to 1.99"}, "to_the_nearest_other_copy_Å": "2.45 to 2.73", "mean_bader_charge_e": -0.23, "work_function_eV": 6.05, "largest_move_of_a_slab_atom_Å": 0.26, "the_last_copy's_wavenumbers_cm-1": "448 488 563", "structure_Å": "C 2.54 9.35 1.32; C 5.38 4.65 1.41; C -1.32 2.42 1.30; C -2.59 4.68 1.31; C -2.56 9.35 1.33; C 1.22 7.03 1.26; C 0.00 0.01 1.36; C 2.58 4.68 1.31; C -1.23 7.04 1.26; C 3.99 6.99 1.38; C 1.31 2.42 1.29; C -4.01 7.00 1.37; C 4.09 2.25 1.32; C 6.67 2.24 1.33"}}], "denser_layers": "The search stopped once further copies bound over 3.5 eV more weakly than a lone one on PET-MAD. Beyond 13 in the cell further copies bind over 3.5 eV more weakly than a lone one in rev-vdW-DF2, so those rows are forced packings. A real layer may saturate well before that, or take up more by rebuilding the face further.", "whether_the_methods_agree_on_further_copies": {"margin_eV": 0.05, "on_each_member's_sign": {"agree": 7, "disagree": 0}, "on_each_pair's_order": {"agree": 21, "disagree": 0}}, "doubts": ["Some of these results are doubtful; see the notes after them."], "notes_on_the_results": {"doubts": ["With 13 in the cell, atoms of the slab move by up to 0.8 Å, which the listed structures don't show. So those energies include a lifting of atoms or a rebuilding of the face, which wasn't searched for itself. They can lie several eV a cell above the lowest, so no further copy's energy is listed between such a row and the next."]}, "run_times": ["a search for a fragment's layers with the learned potential PET-MAD (78 atoms): 1,250 s on 16 vCPUs (AMD EPYC).", "anneals by molecular dynamics, and relaxations with a learned potential, and not DFT, 9 runs (65 to 78 atoms): 84 to 136 s each on one shared H100.", "relaxations with a learned potential, and not DFT, 9 runs (65 to 78 atoms): 1 s each on one shared H100.", "rev-vdW-DF2 relaxation of a slab in our DFT code, 36 runs (64 to 78 atoms): 26 to 74 s each on 16 vCPUs (AMD EPYC, Intel Xeon).", "rev-vdW-DF2 single point on a slab in our DFT code, with a search for lower electronic states, 11 runs (64 to 78 atoms): 21 to 277 s each on 16 vCPUs (AMD EPYC).", "r²SCAN+rVV10 single point on a slab in our DFT code, with a search for lower electronic states, 10 runs (64 to 78 atoms): 100 to 178 s each on 16 vCPUs (AMD EPYC).", "optB88-vdW single point on a slab in our DFT code, with a search for lower electronic states, 10 runs (64 to 78 atoms): 36 to 54 s each on 16 vCPUs (AMD EPYC).", "RPBE single point on a slab in our DFT code, with a search for lower electronic states, 10 runs (64 to 78 atoms): 26 to 48 s each on 16 vCPUs (AMD EPYC, Intel Xeon).", "rev-vdW-DF2 force constants of an adsorbate by finite differences in our DFT code, 9 runs (65 to 78 atoms): 59 to 94 s each on 16 vCPUs (AMD EPYC)."]}